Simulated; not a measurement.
{"formula": "CsSb2O4(PO4)", "space_group": "C2/m", "property": "relaxed structure and formation energy", "method": {"name": "r²SCAN", "program": "dft", "known_error": "On oxides and halides in our tests, it missed measured formation enthalpies by 0.07 eV per atom and volumes by 1% on average. Its competing phases and elements may have used any of our builds. Put on one zero, their energies agreed within 0.13 meV per atom in nine of ten, but about one magnetic run in fifty ended in another state."}, "notes": ["A learned potential took the relaxation's first steps, and DFT finished it. No distortion of lower symmetry was looked for, except any that an order of spins or orbitals brings, so the crystal may be unstable against one.", "The values with spin–orbit coupling rest on a further run, with no atom moved. All the others leave it out.", "The hull is built from a list of measured and predicted phases of these elements, in the same method. Most of those were relaxed by a learned potential and then loosely by DFT, which in a few left the potential's cell as it was.", "A label such as Cs1 counts that element's sites, in the structure's order.", "The formation energy is relative to bcc Cs, rhombohedral Sb, black P (measured enthalpies usually start from red P or else from white P, which lies higher) and O₂ molecules.", "Our list of phases has no other structure of this formula, so none was compared.", "The gap in r²SCAN is typically 20 to 30% too narrow, by our tests."], "structure": {"cell": {"a": 18.278, "b": 7.196, "c": 13.759, "beta": 120.42}, "sites": [["Cs", "4i", 0.1115, 0, 0.4276], ["Cs", "4i", 0.1364, 0, 0.9146], ["Sb", "4i", 0.3732, 0, 0.2295], ["Sb", "4i", 0.451, 0, 0.7363], ["Sb", "8j", 0.2057, 0.2511, 0.2307], ["P", "4i", 0.3413, 0, 0.4375], ["P", "4i", 0.3928, 0, 0.0038], ["O", "4i", 0.161, 0, 0.1897], ["O", "4i", 0.2478, 0, 0.7251], ["O", "4i", 0.338, 0, 0.0601], ["O", "4i", 0.39, 0, 0.5644], ["O", "4i", 0.4038, 0, 0.3936], ["O", "4i", 0.4872, 0, 0.0928], ["O", "8j", 0.0351, 0.3217, 0.7401], ["O", "8j", 0.1188, 0.2943, 0.2705], ["O", "8j", 0.127, 0.3233, 0.068], ["O", "8j", 0.2065, 0.2973, 0.808], ["O", "8j", 0.2153, 0.3245, 0.6042]], "relaxed_in": "r²SCAN", "before_relaxation": {"source": "a measured one from the Crystallography Open Database", "space_group": "C2/m", "cell": {"a": 18.165, "b": 7.154, "c": 13.677, "beta": 120.42}, "sites": [["Cs", "4i", 0.1103, 0, 0.4278], ["Cs", "4i", 0.1361, 0, 0.9143], ["Sb", "4i", 0.3733, 0, 0.23], ["Sb", "4i", 0.4508, 0, 0.7363], ["Sb", "8j", 0.2057, 0.251, 0.2307], ["P", "4i", 0.3413, 0, 0.4379], ["P", "4i", 0.3927, 0, 0.0041], ["O", "4i", 0.1612, 0, 0.1904], ["O", "4i", 0.2484, 0, 0.7261], ["O", "4i", 0.3377, 0, 0.0605], ["O", "4i", 0.3892, 0, 0.5647], ["O", "4i", 0.4036, 0, 0.3935], ["O", "4i", 0.4871, 0, 0.0927], ["O", "8j", 0.0349, 0.3211, 0.7402], ["O", "8j", 0.1184, 0.2931, 0.27], ["O", "8j", 0.1273, 0.3232, 0.0681], ["O", "8j", 0.2063, 0.2966, 0.8074], ["O", "8j", 0.2156, 0.3242, 0.6043]]}}, "values": {"formation_energy_eV_per_atom": -1.93, "energy_above_hull_meV_per_atom": 0, "cohesive_energy_eV_per_atom": 4.59, "band_gap_eV": 3.06, "gap_is_direct": false, "least_direct_gap_eV": 3.15, "density_g_per_cm3": 4.56, "volume_Å3_per_atom": 16.26, "magnetic_order": "none", "formation_energy_with_spin_orbit_eV_per_atom": -1.923, "band_gap_with_spin_orbit_eV": 3.07, "least_direct_gap_with_spin_orbit_eV": 3.15, "dimensions_of_bonding": 3, "is_polar": false, "nearest_neighbours_Å": {"P–O": 1.51, "Sb–O": 1.93, "Cs–O": 3.08}, "neighbours": {"Cs1": "11 O at 3.08 to 3.64 Å [1 more O at 3.81 Å]", "Cs2": "12 O at 3.17 to 3.72 Å [1 more O at 4.04 Å]", "Sb1, Sb2 and Sb3": "6 O at 1.93 to 2.08 Å [SbO₆ octahedron, angles 81 to 100°]", "P1 and P2": "4 O at 1.51 to 1.55 Å", "O1, O2 and O10": "2 Sb at 1.94 to 1.96 Å (132 to 136° apart) and 1 Cs at 3.21 to 3.58 Å", "O3 and O9": "1 P at 1.54 Å, 1 Sb at 2.02 to 2.08 Å (P–O–Sb 131 to 137°) and 1 Cs at 3.18 to 3.20 Å", "O4": "1 P at 1.51 Å, 1 Sb at 2.04 Å (P–O–Sb 178°) and 2 Cs at 3.60 Å", "O5 and O6": "1 P at 1.53 to 1.54 Å and 1 Sb at 2.03 Å (P–O–Sb 127 to 132°)", "O7": "2 Sb at 1.98 Å (99° apart) and 2 Cs at 3.17 and 3.41 Å", "O8": "2 Sb at 1.93 and 1.95 Å (136° apart) and 1 Cs at 3.08 Å", "O11": "1 P at 1.55 Å, 1 Sb at 2.05 Å (P–O–Sb 126°) and 2 Cs at 3.21 and 3.64 Å"}, "shortest_distances_of_other_pairs_Å": {"Sb–Sb": 3.0, "Cs–P": 3.89}, "lowest_mixture_of_other_formulas": [{"formula": "Cs2Sb4O11", "space_group": "C2/m", "share_of_atoms": 0.472, "formation_energy_eV_per_atom": -1.69}, {"formula": "CsSb(PO4)2", "space_group": "P-3", "share_of_atoms": 0.333, "formation_energy_eV_per_atom": -2.189, "structure_is_from": "the Materials Project"}, {"formula": "SbO(PO4)", "space_group": "C2/c", "share_of_atoms": 0.194, "formation_energy_eV_per_atom": -1.939, "structure_is_from": "the Materials Project"}], "energy_above_that_mixture_meV_per_atom": -26}, "measured": ["Measured at an unlisted temperature: a = 18.165 Å, b = 7.154 Å, c = 13.677 Å and β = 120.42° (European Journal of Solid State Inorganic Chemistry 26, 529, 1989; COD 1000281). The relaxed volume is 1.8% larger. In the measured cell, the relaxed fractional coordinates put every atom within 0.03 Å of its measured place.", "Measured: volume 15.97 Å³/atom (diffraction)."], "notes_on_the_results": {"notes": ["Through their 6 O, Sb1 and Sb2 each share an edge with 1 Sb, and corners with 2 Sb (Sb–O–Sb 132 to 136°) and 2 P. Through its 6 O, Sb3 shares corners with 4 Sb (Sb–O–Sb 132 to 136°) and 2 P. Through its 4 O, each P shares corners with 4 Sb. That count leaves out Cs.", "The relaxed crystal is itself among the listed phases, one from the Materials Project, and the Materials Project or the COD lists a sample in its space group.", "No moments survive from a start with parallel spins.", "The band gap is indirect, from a point near k = (0.02, 0.3, −0.38) to Γ. The least direct gap lies at Γ. Here k is in the reciprocal axes of the conventional cell."]}, "run_times": {"relaxation_and_ground_state": ["The learned potential PET-MAD, first guess at the structure, which DFT may not use (48 atoms): 18 s on 4 vCPUs (Intel Xeon).", "r²SCAN single point, 2 runs (48 atoms): 20 s (24 k-points, spin-polarised) and 21 s (60 k-points) on 16 vCPUs (AMD EPYC).", "r²SCAN single point (48 atoms, 12 k-points): 24 s on 4 vCPUs (AMD EPYC).", "r²SCAN relaxation (48 atoms, 24 k-points, 6 steps): 15 s on 16 vCPUs (AMD EPYC).", "r²SCAN single point with band energies, 2 runs (48 atoms, 24 k-points): 18 s (bands at 20 k-points) and 41 s (bands at 51 k-points) on 16 vCPUs (AMD EPYC).", "r²SCAN+SOC single point with band energies (48 atoms, 12 k-points, bands at 11 k-points): 43 s on 16 vCPUs (AMD EPYC).", "Together these used 45 vCPU-minutes."]}}